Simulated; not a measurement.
{"formula": "Ba2LaUS6", "space_group": "P2_1/c", "property": "refractive index and optical absorption", "method": {"name": "r²SCAN+rVV10 by independent particles, moved to HSE06's gap, without excitons, local fields, phonons or spin–orbit coupling", "program": "dft", "known_error": "We have no test on magnets, and in our tests on 54 other crystals with direct gaps over 1.2 eV, it missed the refractive index measured below the gap by 3% on average."}, "notes": ["Spin–orbit coupling, which is left out, splits a partly filled f shell, and may change the gap and this spectrum markedly.", "The onsets share the error of HSE06's gap. We have no test on such magnets, and in our tests on four magnetic dioxides of actinides HSE06 missed the measured gap by 0.3 eV on average.", "The remaining notes are on the crystal's structure and ground state.", "A partly filled 5f shell has several states in r²SCAN, and a calculation can end in one that is up to 0.1 eV per atom above the lowest, with another gap and another ranking of the magnetic orders.", "The ground state's moments on uranium are the spins alone, without the orbital moments that spin–orbit coupling brings. The real moments on uranium, and their order, may be quite different, or they may vanish.", "r²SCAN puts the filled 5f levels of uranium too high and the empty ones too low, so the real gap may be much wider than r²SCAN's.", "With spin–orbit coupling a gap in r²SCAN+rVV10 is usually too narrow, so it needn't be nearer the real one than the gap without.", "r²SCAN+rVV10 can choose the wrong magnetic order, or give one to a crystal that really has none."], "caution": "The crystal's structure or ground state is in some doubt; see the notes after the results.", "structure": {"cell": {"a": 7.246, "b": 7.596, "c": 12.686, "beta": 124.65}, "sites": [["Ba", "4e", 0.2698, 0.0673, 0.7499], ["La", "2a", 0, 0, 0], ["U", "2d", 0.5, 0, 0.5], ["S", "4e", 0.1626, 0.0284, 0.2613], ["S", "4e", 0.2578, 0.6889, 0.0495], ["S", "4e", 0.3683, 0.2112, 0.0535]], "relaxed_in": "r²SCAN+rVV10", "starting_structure": "a calculated one from the Alexandria database"}, "values": {"refractive_index_at_long_wavelengths": 2.32, "electronic_permittivity": 5.38, "refractive_index_at_589_nm": 2.45, "refractive_index_at_589_nm_by_polarisation": {"nearly perpendicular to the bc plane": 2.44, "at 4° from c": 2.45, "along b": 2.46}, "birefringence_at_long_wavelengths": 0.016, "birefringence_at_589_nm": 0.02, "abbe_number": null, "onset_of_direct_absorption_at_1_per_μm_eV": 3.31, "onset_above_band_gap_eV": 0.6, "onset_of_direct_absorption_at_10_per_μm_eV": 3.44, "direct_absorption_at_589_nm_per_μm": 0, "efficiency_of_an_ideal_solar_cell_0.5_μm_thick_by_direct_absorption_percent": 2.2}, "ground_state": {"method": "r²SCAN+rVV10", "program": "dft", "energy_above_hull_meV_per_atom": 0, "magnetic_order": "antiferromagnetic"}, "notes_on_the_results": {"notes": ["Every transition is moved up by 1.30 eV, which makes the least direct gap 2.75 eV, as in HSE06. The band gap in HSE06 is 2.71 eV, and without phonons nothing is absorbed between the two.", "The transition across r²SCAN+rVV10's least direct gap is forbidden or nearly so: its Kane energy 2|p|²/m is under 0.01 eV. The first transition at that point whose mean Kane energy is 1 eV or more lies 2.36 eV higher.", "Direct absorption that is under 1 per μm, but can still matter in a thick piece, begins at the least direct gap of 2.75 eV.", "The polarisations' onsets lie close together: their spread, from where one reaches 1 per μm to where all do, is 0.04 eV.", "Up to 10 eV, the mean ε₂, smoothed by 0.1 eV, has peaks of 5.0 at 4.2 eV and 8.6 at 6.0 eV.", "The mean index rises by 0.1188 from 656 to 486 nm, for an Abbe number of 12.2, which doesn't count, since the crystal absorbs at or near those wavelengths.", "Sunlight (AM1.5G) offers 3.9 mA/cm² above the band gap of 2.71 eV, of which a film 500 nm thick on a mirror, with no reflection at its front, absorbs 1.0. With only the radiative loss of a perfect absorber with that gap, a film's efficiency would be 2.2%.", "In a magnet one shift for all transitions is crude, and those within an ion's own shell, which colour many such crystals, are missing. With uranium, spin–orbit coupling could lower the edge by anything from almost nothing to about 1.2 eV, and no value from this spectrum is corrected for that. If p, d or f levels of uranium form a band edge, spin–orbit coupling mixes them, which can brighten a weak or forbidden transition, though not one that parity forbids. r²SCAN+rVV10 misplaces the f levels of La and uranium, so the transitions from or to them are unreliable.", "The remaining notes are on the crystal's structure and ground state.", "The spins lie 7.2 Å or more apart and hardly couple, so they would be paramagnetic at all but the lowest temperatures.", "The ground state's band edges weren't searched for again with spin–orbit coupling, so its gap with that may be too wide."]}, "run_times": {"this_property": ["HSE06 single point with band energies, 2 runs (40 atoms, 9 k-points, bands at 7 k-points, spin-polarised): 33 to 55 min each on 32 vCPUs (Intel Xeon).", "PBEsol+U single point, 2 runs (40 atoms, 2 k-points, spin-polarised): 56 to 69 s each on 4 vCPUs (Intel Xeon).", "PBEsol+U search for the lowest filling of the orbitals (40 atoms, 2 k-points, spin-polarised, light settings): 45 s on 4 vCPUs (Intel Xeon).", "r²SCAN+rVV10 single point with independent-particle optics, 2 runs (40 atoms, 36 k-points, spin-polarised): 4.3 min (1 k-point for the optics, 198 empty bands) and 2.4 h (338 empty bands, k·p interpolation between the k-points) on 16 vCPUs (Intel Xeon).", "Together these used 86 vCPU-hours."]}}